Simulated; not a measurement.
{"formula": "ZnO2", "space_group": "Pa-3", "property": "point defect", "of": {"defect": "Cl on O's site"}, "method": {"name": "HSE06 supercell at one k-point, with the atoms held where r²SCAN left them after a search in PBEsol, and corrected for its size", "program": "VASP 6.6.1, with our DFT code for the band gap and the permittivities, and pydefect 0.10.1 for the correction", "known_error": "Twenty donors' levels were 0.13 eV from measured ones on average, but the eight deeper than 0.1 eV were 0.3 off and the worst 1.2."}, "notes": ["Charges from +1 to −1 were calculated, in a supercell of 96 atoms whose images lie 9.7 Å apart. There, at one mean-value k-point, away from Γ, VASP relaxed eight defect structures with PBEsol, and then, with r²SCAN, the best at each charge that the defect held. A relaxation stops, often at its first step in the second functional, once it is predicted to gain under 4 meV more in the first or 8 meV in the second, and that gain is counted. One that runs out of steps may have up to 50 meV left. The size correction (after Kumagai and Oba) uses a static permittivity of 9.9.", "Only the nearest neighbours are listed, so longer bonds may be left out.", "The remaining notes are on the crystal's structure and ground state.", "The gap in r²SCAN is typically 20 to 30% too narrow, by our tests."], "caution": "Some of these results are doubtful; see the notes after them.", "values": {"host_band_gap_eV": 4.47, "stable_charges": [1, 0, -1], "transition_levels": [{"charges": "+1/0", "above_valence_band_eV": 1.01, "below_conduction_band_eV": 3.46}, {"charges": "0/-1", "above_valence_band_eV": 1.52, "below_conduction_band_eV": 2.95}]}, "structure": {"cell": {"a": 4.873}, "sites": [["Zn", "4a", 0, 0, 0], ["O", "8c", 0.4122, 0.4122, 0.4122]], "relaxed_in": "r²SCAN", "starting_structure": "a calculated one from the Materials Project"}, "ground_state": {"method": "r²SCAN", "program": "our DFT code", "energy_above_hull_meV_per_atom": 213, "magnetic_order": "none"}, "notes_on_the_results": {"notes": ["VASP then ran HSE06 on three of the defect's structures and on the perfect cell, with the atoms held. Those are the states that were stable in r²SCAN or might become so, and the hybrid hasn't tested any other charge. The valence-band top is the perfect cell's highest level, moved by r²SCAN's step from its k-point to the true top, and the gap of 4.5 eV is HSE06's by our DFT code.", "As the Fermi level rises through the gap, the defect's charge goes from +1 to 0, then −1. (+1/0) lies 1.01 eV above the valence-band top and 3.46 eV below the conduction-band bottom. (0/−1) lies 1.52 eV above the valence-band top and 2.95 eV below the conduction-band bottom.", "Counting from the valence-band top, the study from r²SCAN's energies, in the same gap, has (+1/0) at 0.82 eV; (0/−1) at 1.53 eV.", "At a charge of +1, it has 1 O at 1.65 Å, where O had 1 O at 1.48 Å. At a charge of 0, with one unpaired electron and 69% of the atoms' spin on one O, it has 1 O at 2.21 Å and 3 Zn at 2.27 Å, where O had 1 O at 1.48 Å and 3 Zn at 2.10 Å. At a charge of −1, it has 3 Zn at 2.24 Å and 1 O at 2.61 Å, where O had 1 O at 1.48 Å and 3 Zn at 2.10 Å, and one O atom has moved 0.9 Å away from the defect's site.", "At a charge of +1, HSE06 leaves a force of 0.8 eV/Å, net of any in the perfect cell, on an atom, so that state might gain up to some tenths of an eV by relaxing.", "HSE06 often makes so wide a gap too narrow, by a few tenths of an eV or, in the widest, by over 2 eV, so levels may lie further from one edge or both than is given, and one just inside the true gap may be missed.", "The remaining notes are on the crystal's structure and ground state.", "Learned potentials relaxed some other structures of this formula and put them higher, and DFT didn't calculate them, so one may still be lower."]}, "run_times": {"this_property": ["Our DFT code, r²SCAN single point (12 atoms, 5×5×5 k-mesh): 4 s on 4 vCPUs (AMD EPYC).", "Our DFT code, HSE06 single point with band energies, 2 runs (12 atoms, 5×5×5 k-mesh): 24 s (bands at 1 k-point) and 27 s (bands at 2 k-points) on 16 vCPUs.", "Our DFT code, r²SCAN single point with band energies (12 atoms, 250 k-points, bands at 4 k-points): 5 s on 4 vCPUs (AMD EPYC).", "Our DFT code, r²SCAN DFPT Γ-point phonons, permittivity and Born charges with their ground state (12 atoms, 5×5×5 k-mesh, further k-points of its own for the field's response): 15 s on 16 vCPUs (AMD EPYC).", "pydefect, finite-size charge corrections, 9 runs: 2 to 4 s each on 4 vCPUs (AMD EPYC), summing to 27 s.", "Its runs, timed or not, include those on the perfect crystal, and the semilocal search for the defect's structures."]}}